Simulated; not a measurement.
{"formula": "Cu2CdSiSeS3", "space_group": "Cm", "property": "point defect", "of": {"defect": "Cu vacancy"}, "method": {"name": "HSE06 supercell at one k-point, with the atoms held where r²SCAN left them after a search in PBEsol, and corrected for its size", "program": "VASP 6.6.1, with our DFT code for the band gap and the permittivities, and pydefect 0.10.1 for the correction"}, "notes": ["Charges from +1 to −1 were calculated, in a supercell of 48 atoms whose images lie 10.1 Å apart. There, at one mean-value k-point, away from Γ, VASP relaxed six defect structures with PBEsol, and then, with r²SCAN, the best at each charge that the defect held. A relaxation stops, often at its first step in the second functional, once it is predicted to gain under 4 meV more in the first or 8 meV in the second, and that gain is counted. One that runs out of steps may have up to 50 meV left. The size correction (after Kumagai and Oba) uses a static permittivity of 9.2 to 10.3 by axis.", "A shallow level's depth isn't the hybrid's own, since the model takes its mass and permittivity from the study in r²SCAN.", "The remaining notes are on the crystal's structure and ground state.", "r²SCAN puts Cu's and Ag's filled d levels too high, so such a compound's gap is typically 0.6 to 1.1 eV too narrow, and can close."], "caution": "Some of these results are doubtful; see the notes after them.", "values": {"host_band_gap_eV": 2.09, "stable_charges": [0, -1], "transition_levels": [{"charges": "0/-1", "above_valence_band_eV": 0.12, "below_conduction_band_eV": 1.97, "kind": "shallow acceptor"}]}, "structure": {"cell": {"a": 7.823, "b": 7.805, "c": 6.473, "beta": 126.49}, "sites": [["Cu", "4b", 0, 0.2357, 0], ["Cd", "2a", 0.4908, 0, 0.4784], ["Si", "2a", 0.9813, 0, 0.4806], ["Se", "2a", 0.3443, 0, 0.7537], ["S", "2a", 0.8945, 0, 0.7394], ["S", "4b", 0.3595, 0.2823, 0.2265]], "relaxed_in": "r²SCAN", "starting_structure": "a calculated one from the Open Quantum Materials Database"}, "ground_state": {"method": "r²SCAN", "program": "our DFT code", "energy_above_hull_meV_per_atom": 14, "magnetic_order": "none"}, "notes_on_the_results": {"notes": ["VASP then ran HSE06 on two of the defect's structures and on the perfect cell, with the atoms held. Those are the states that were stable in r²SCAN or might become so, and the hybrid hasn't tested any other charge. The valence-band top is the perfect cell's highest level, moved by r²SCAN's step from its k-point to the true top, and the gap of 2.1 eV is HSE06's by our DFT code.", "As the Fermi level rises through the gap, the defect's charge goes from 0 to −1. (0/−1) is shallow: no deeper state of its hole was found, and a hydrogen-like model with a calculated band mass of 0.87 free-electron masses binds it by roughly 0.12 eV. No positive state was found to be stable in the gap.", "Counting from the valence-band top, the study from r²SCAN's energies, in the same gap, has (0/−1) shallow, about 0.12 eV from the valence-band top by a hydrogen-like model.", "At a charge of −1, its 3 nearest S (at first 2.30 Å away) move by under 0.05 Å on average, and its nearest Se (at first 2.44 Å away) moves about 0.1 Å inwards.", "In HSE06 some of the charge is in a band at a charge of 0, so that state is left out.", "These further numbers aren't settled. A state at a charge of 0 isn't counted, since some of the charge is in a band. If it is counted, then by HSE06's own states, at 0 and −1, (0/−1) lies 0.15 eV above the valence-band top. The energy of so spread a hole depends on the cell. At its one k-point, the perfect crystal's highest filled level lies 0.14 eV below the valence-band top, and the hole gains up to 0.14 eV by exchange with itself."], "on_the_method": {"known_error": "This sort of defect wasn't checked systematically, but donors' levels deeper than 0.1 eV were 0.3 eV from measured ones on average, and anion vacancies' 0.5 eV."}}, "run_times": {"this_property": ["Our DFT code, r²SCAN single point (8 atoms, 60 k-points): 7 s on 4 vCPUs (AMD EPYC 9R45).", "Our DFT code, HSE06 single point with band energies (8 atoms, 100 k-points, bands at 3 k-points): 95 s on 16 vCPUs (AMD EPYC).", "Our DFT code, r²SCAN single point with band energies (8 atoms, 128 k-points, bands at 4 k-points): 14 s on 4 vCPUs (AMD EPYC).", "Our DFT code, r²SCAN DFPT Γ-point phonons, permittivity and Born charges with their ground state (8 atoms, 128 k-points, further k-points of its own for the field's response): 3.9 min on 16 vCPUs (Intel Xeon).", "pydefect, finite-size charge corrections, 6 runs: 2 to 3 s each on 4 vCPUs (AMD EPYC), summing to 13 s.", "Its runs, timed or not, include those on the perfect crystal, and the semilocal search for the defect's structures."]}}